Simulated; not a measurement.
{"material": "amorphous Ta₀.₈Al₀.₂O₂.₃ on SiGe₃", "family": "amorphous insulators on silicon, germanium and other cubic channels", "design": {"channel": "SiGe3", "host": "Ta", "guest": "Al", "share": 0.2, "nitrogen": 0}, "what": "one periodic stack of amorphous Ta₀.₈Al₀.₂O₂.₃ and SiGe₃(001), with two interfaces", "formula": "Al7Ta29Ge64O99Si24", "method": "A stack is periodic, with two abrupt interfaces on SiGe₃(001), and has no native oxide, interlayer, hydrogen or fixed charge. The insulator has just enough extra anions to take the electrons of the faces' cut bonds. The channel is an unstrained, ordered cell of eight atoms, and not a random alloy. The insulator was melted and quenched between the faces by the learned potential PET-MAD, with every mass set to 25 u, under restraints that keep the channel whole, its back bonds free of anions, the anions apart and the film unpolarised. Then r²SCAN relaxed it for up to about eight steps at one k-point, with the channel's inner planes held, and lined up the two sides by the potentials at their atoms. The insulator's edges are medians over 6 cells of the glass alone, which PET-MAD quenched and r²SCAN relaxed. They are from PBE0 with 1/ε∞ of exact exchange, in one snapshot of PET-MAD's zero-point and 300 K vibrations. The channel's edges are HSE06's at r²SCAN's lattice, with the valence edge raised as spin–orbit coupling raises r²SCAN's. The code is our DFT code, but for the channel's lattice and spin–orbit shift and the glass's ε∞, which are VASP's.", "check_against_measurements": {"summary": "This method failed its check, against internal photoemission from one group on 12 channels and photoemission from seven groups on silicon. Between channels, a change in the insulator's conduction edge over the channel's valence edge was 0.68 eV off (root mean square), where 0.5 was allowed and predicting no change gives 0.70. A change of insulator was 0.69 eV off for electrons, against 0.64, and 0.87 for holes, against 0.92. Without silica, both were about twice as far off as predicting no change. Against internal photoemission, the conduction edges of insulators other than silica lay 0.5 eV too low on silicon, on average, and 0.5 eV too high on germanium. Barriers for holes were 0.7 eV too high on average, and Al₂O₃'s and HfO₂'s on silicon 0.9 to 2.3 eV too high. Nine of the alloy channels weren't compared, SiGe among them. The channel's gap, which the barrier for electrons subtracts, is unchecked, as are the density, the permittivity and the bonds.", "properties": {}}, "caveats": ["The potential feels no long-range field, and it sets where the ions near the interface end up, and so the interface's dipole. Melting eight pairs again in r²SCAN moved their mean barriers by up to 0.7 eV, and the standard errors leave that out.", "A stack has a gap if r²SCAN gives it over 0.3 eV at its one k-point. The others are averaged in, and the mean is unsound if they are the majority.", "By our own rule, a cell is partly crystallised if its cations' strongest Bragg peak is over half a perfect crystal's. Glassy ones have 0.15 to 0.4 of it, and some lie between.", "The hybrid's gaps of these glasses can miss those of real films by about 2 eV either way. Silica's is 9.9 eV against a measured 8.9 (Afanas'ev and Stesmans, 2000)."], "this_stack": {"electron_barrier_ev": 0.845, "hole_barrier_ev": 4.004, "r2scan_gap_at_one_k_point_ev": 1.005}, "mean_of_all_stacks": {"electron_barrier_ev": 1.413, "hole_barrier_ev": 3.435, "percent_with_a_gap": 100.0}, "partly_crystallised": false, "strongest_bragg_peak_of_the_cations": 0.309, "mean_atom_of_the_channel_faces": {"bonds_to_insulator_anions": 2.062, "bonds_to_insulator_cations": 0.0, "bonds_along_the_face": 0.0, "share_with_under_four_bonds": 0.0}, "largest_force_left_ev_angstrom": 0.999, "quench_ps": 13.8, "structure_from_learned_potential": {"lattice_angstrom": [[11.229, 0.0, 0.0], [0.0, 11.229, 0.0], [0.0, 0.0, 31.995]], "sites_fractional": [["Ge", 0.975, 0.9842, 0.4288], ["Ge", 0.2731, 0.2681, 0.4415], ["Ge", 0.9808, 0.4735, 0.4302], ["Ge", 0.2641, 0.781, 0.4422], ["Ge", 0.4914, 0.9808, 0.437], ["Ge", 0.7659, 0.2647, 0.4305], ["Ge", 0.4878, 0.4803, 0.4389], ["Ge", 0.7652, 0.7754, 0.4288], ["Ge", 0.3743, 0.1247, 0.3963], ["Ge", 0.3673, 0.6247, 0.3993], ["Ge", 0.8671, 0.1222, 0.387], ["Ge", 0.872, 0.6219, 0.3905], ["Si", 0.1354, 0.3721, 0.394], ["Si", 0.1299, 0.8798, 0.3932], ["Si", 0.6246, 0.3804, 0.392], ["Si", 0.623, 0.8808, 0.3889], ["Si", 0.2515, 0.0026, 0.3515], ["Si", 0.2507, 0.5014, 0.3523], ["Si", 0.7446, 0.9985, 0.3472], ["Si", 0.7465, 0.4995, 0.3494], ["Ge", 0.0055, 0.2515, 0.3507], ["Ge", 0.0053, 0.7512, 0.3511], ["Ge", 0.5006, 0.2492, 0.3518], ["Ge", 0.4959, 0.7459, 0.3522], ["Ge", 0.1264, 0.1236, 0.3071], ["Ge", 0.3736, 0.3764, 0.3071], ["Ge", 0.1264, 0.6236, 0.3071], ["Ge", 0.3736, 0.8764, 0.3071], ["Ge", 0.6264, 0.1236, 0.3071], ["Ge", 0.8736, 0.3764, 0.3071], ["Ge", 0.6264, 0.6236, 0.3071], ["Ge", 0.8736, 0.8764, 0.3071], ["Ge", 0.0014, 0.9986, 0.2622], ["Ge", 0.2486, 0.2514, 0.2622], ["Ge", 0.0014, 0.4986, 0.2622], ["Ge", 0.2486, 0.7514, 0.2622], ["Ge", 0.5014, 0.9986, 0.2622], ["Ge", 0.7486, 0.2514, 0.2622], ["Ge", 0.5014, 0.4986, 0.2622], ["Ge", 0.7486, 0.7514, 0.2622], ["Ge", 0.3736, 0.1236, 0.2184], ["Ge", 0.3736, 0.6236, 0.2184], ["Ge", 0.8736, 0.1236, 0.2184], ["Ge", 0.8736, 0.6236, 0.2184], ["Si", 0.1264, 0.3764, 0.2184], ["Si", 0.1264, 0.8764, 0.2184], ["Si", 0.6264, 0.3764, 0.2184], ["Si", 0.6264, 0.8764, 0.2184], ["Si", 0.2486, 0.9986, 0.1755], ["Si", 0.2486, 0.4986, 0.1755], ["Si", 0.7486, 0.9986, 0.1755], ["Si", 0.7486, 0.4986, 0.1755], ["Ge", 0.0014, 0.2514, 0.1755], ["Ge", 0.0014, 0.7514, 0.1755], ["Ge", 0.5014, 0.2514, 0.1755], ["Ge", 0.5014, 0.7514, 0.1755], ["Ge", 0.1264, 0.1236, 0.1316], ["Ge", 0.3736, 0.3764, 0.1316], ["Ge", 0.1264, 0.6236, 0.1316], ["Ge", 0.3736, 0.8764, 0.1316], ["Ge", 0.6264, 0.1236, 0.1316], ["Ge", 0.8736, 0.3764, 0.1316], ["Ge", 0.6264, 0.6236, 0.1316], ["Ge", 0.8736, 0.8764, 0.1316], ["Ge", 0.004, 0.001, 0.0847], ["Ge", 0.2445, 0.2583, 0.0849], ["Ge", 0.9978, 0.5036, 0.0851], ["Ge", 0.2543, 0.7479, 0.0873], ["Ge", 0.4974, 0.0042, 0.0856], ["Ge", 0.7544, 0.2495, 0.0859], ["Ge", 0.5, 0.5012, 0.0852], ["Ge", 0.7472, 0.7608, 0.0833], ["Ge", 0.3737, 0.1346, 0.0419], ["Ge", 0.3655, 0.6189, 0.0399], ["Ge", 0.8609, 0.1071, 0.0394], ["Ge", 0.8765, 0.6362, 0.0396], ["Si", 0.1197, 0.3802, 0.0396], ["Si", 0.1489, 0.8839, 0.0447], ["Si", 0.6399, 0.3905, 0.0441], ["Si", 0.6266, 0.8973, 0.0384], ["Si", 0.2695, 0.0011, 0.9964], ["Si", 0.2136, 0.5246, 0.9957], ["Si", 0.6858, 0.0216, 0.9791], ["Si", 0.7786, 0.4889, 0.9976], ["Ge", 0.9742, 0.261, 0.9968], ["Ge", 0.0341, 0.7509, 0.0015], ["Ge", 0.5272, 0.2499, 0.0045], ["Ge", 0.5098, 0.746, 0.0011], ["O", 0.5043, 0.7622, 0.9412], ["O", 0.7625, 0.5233, 0.9475], ["O", 0.5604, 0.6664, 0.6553], ["O", 0.06, 0.0885, 0.887], ["O", 0.3717, 0.0184, 0.6429], ["O", 0.2902, 0.8509, 0.5708], ["O", 0.9666, 0.2221, 0.8246], ["Ta", 0.1485, 0.7861, 0.5485], ["Ta", 0.9012, 0.5884, 0.7409], ["O", 0.4586, 0.2326, 0.622], ["Ta", 0.3962, 0.416, 0.9193], ["O", 0.1754, 0.3165, 0.8445], ["Al", 0.6277, 0.7324, 0.6111], ["O", 0.2932, 0.0294, 0.7224], ["O", 0.2068, 0.7602, 0.4929], ["O", 0.9775, 0.4565, 0.5778], ["Al", 0.5562, 0.9919, 0.8354], ["O", 0.7103, 0.5019, 0.6788], ["O", 0.6837, 0.9383, 0.8584], ["O", 0.2881, 0.7407, 0.6609], ["Ta", 0.4039, 0.6548, 0.7712], ["Al", 0.4425, 0.7701, 0.6604], ["Ta", 0.1945, 0.2087, 0.5473], ["Ta", 0.9318, 0.5414, 0.5307], ["O", 0.6883, 0.5837, 0.8696], ["O", 0.8437, 0.6795, 0.5353], ["O", 0.2866, 0.3461, 0.6942], ["O", 0.5724, 0.3644, 0.7171], ["O", 0.0952, 0.1339, 0.7547], ["O", 0.1454, 0.7703, 0.8368], ["O", 0.1856, 0.5562, 0.7136], ["O", 0.7833, 0.4727, 0.5142], ["O", 0.5687, 0.915, 0.7875], ["O", 0.0457, 0.1423, 0.5504], ["Ta", 0.6832, 0.8163, 0.7634], ["O", 0.0471, 0.7868, 0.6062], ["Al", 0.1354, 0.4779, 0.5771], ["O", 0.1576, 0.0414, 0.9654], ["Ta", 0.7728, 0.0379, 0.6759], ["O", 0.7448, 0.7725, 0.9181], ["O", 0.3179, 0.0836, 0.555], ["O", 0.8858, 0.3563, 0.4456], ["O", 0.9397, 0.8885, 0.8766], ["Al", 0.2318, 0.424, 0.7405], ["O", 0.3894, 0.8706, 0.4536], ["Ta", 0.3217, 0.3452, 0.6382], ["Ta", 0.1, 0.2683, 0.7934], ["O", 0.7597, 0.0734, 0.6189], ["Ta", 0.6184, 0.1875, 0.6152], ["O", 0.573, 0.6844, 0.7693], ["O", 0.8174, 0.9941, 0.9587], ["O", 0.3724, 0.9498, 0.9659], ["O", 0.2659, 0.963, 0.804], ["Ta", 0.8287, 0.524, 0.8492], ["O", 0.0379, 0.896, 0.5332], ["Al", 0.9674, 0.0327, 0.5228], ["O", 0.8267, 0.1799, 0.6972], ["O", 0.8914, 0.4329, 0.7139], ["O", 0.8098, 0.8067, 0.8012], ["O", 0.2853, 0.7577, 0.7491], ["O", 0.2658, 0.4626, 0.9535], ["O", 0.8709, 0.3793, 0.8733], ["O", 0.1287, 0.6337, 0.9809], ["O", 0.6286, 0.6414, 0.9902], ["Ta", 0.7862, 0.9317, 0.9022], ["O", 0.2246, 0.2399, 0.6068], ["Ta", 0.9296, 0.7834, 0.6449], ["O", 0.8094, 0.0289, 0.5279], ["O", 0.5035, 0.8361, 0.6127], ["O", 0.7066, 0.2057, 0.4768], ["Ta", 0.3337, 0.3771, 0.8308], ["O", 0.9983, 0.6766, 0.6859], ["Ta", 0.6658, 0.1031, 0.5215], ["O", 0.2239, 0.8862, 0.9003], ["O", 0.4989, 0.1416, 0.7381], ["Ta", 0.4031, 0.9759, 0.5878], ["Ta", 0.6807, 0.6112, 0.515], ["Ta", 0.9382, 0.216, 0.8855], ["O", 0.556, 0.5313, 0.4854], ["O", 0.6985, 0.299, 0.6467], ["O", 0.7803, 0.7553, 0.6219], ["O", 0.3914, 0.7307, 0.826], ["O", 0.0783, 0.4029, 0.7619], ["O", 0.6132, 0.9792, 0.9358], ["Ta", 0.7516, 0.3431, 0.704], ["Ta", 0.0871, 0.9548, 0.921], ["O", 0.0088, 0.068, 0.4719], ["O", 0.9858, 0.2523, 0.9409], ["O", 0.8155, 0.1133, 0.8881], ["O", 0.5161, 0.5271, 0.9204], ["O", 0.6102, 0.6573, 0.564], ["O", 0.0136, 0.8353, 0.954], ["Ta", 0.1782, 0.7152, 0.703], ["O", 0.0283, 0.924, 0.7913], ["O", 0.9104, 0.938, 0.6639], ["O", 0.5606, 0.0185, 0.4846], ["O", 0.9394, 0.6421, 0.8559], ["O", 0.5684, 0.1407, 0.8204], ["O", 0.7221, 0.926, 0.7193], ["O", 0.431, 0.5888, 0.7156], ["O", 0.1075, 0.6198, 0.5515], ["O", 0.4642, 0.4505, 0.6365], ["Ta", 0.157, 0.9814, 0.7555], ["O", 0.2744, 0.2978, 0.776], ["O", 0.3861, 0.3711, 0.4565], ["O", 0.5551, 0.0366, 0.5696], ["O", 0.4802, 0.8648, 0.7026], ["O", 0.8254, 0.5212, 0.7902], ["O", 0.1827, 0.3741, 0.5401], ["O", 0.1096, 0.8758, 0.7128], ["O", 0.5956, 0.0734, 0.6675], ["Al", 0.4735, 0.9132, 0.9267], ["O", 0.6574, 0.2351, 0.5593], ["Ta", 0.5441, 0.5052, 0.6826], ["Ta", 0.2902, 0.8502, 0.8453], ["Ta", 0.5709, 0.2473, 0.7765], ["O", 0.7836, 0.6917, 0.7274], ["O", 0.4033, 0.2932, 0.8767], ["O", 0.8785, 0.8694, 0.4476], ["Ta", 0.9776, 0.791, 0.822], ["O", 0.2338, 0.4761, 0.618], ["O", 0.8752, 0.3838, 0.9965], ["O", 0.7296, 0.2823, 0.762], ["O", 0.4399, 0.9371, 0.8714], ["O", 0.3163, 0.5151, 0.7829], ["O", 0.0164, 0.5359, 0.4792], ["O", 0.2308, 0.1989, 0.4875], ["O", 0.4628, 0.3086, 0.9583], ["O", 0.4931, 0.3726, 0.8024], ["Ta", 0.4448, 0.0251, 0.6989], ["O", 0.6465, 0.1587, 0.9851], ["Ta", 0.647, 0.6369, 0.9295], ["O", 0.007, 0.6825, 0.7729], ["O", 0.6857, 0.7312, 0.4739], ["O", 0.3275, 0.5024, 0.8689]]}, "structure_after_r2scan": {"lattice_angstrom": [[11.229, 0.0, 0.0], [0.0, 11.229, 0.0], [0.0, 0.0, 31.995]], "sites_fractional": [["Ge", 0.9701, 0.9845, 0.43], ["Ge", 0.2706, 0.266, 0.4405], ["Ge", 0.9766, 0.4681, 0.4328], ["Ge", 0.263, 0.7763, 0.4393], ["Ge", 0.4852, 0.9727, 0.4399], ["Ge", 0.7625, 0.2618, 0.433], ["Ge", 0.4819, 0.4741, 0.439], ["Ge", 0.7664, 0.7726, 0.4329], ["Ge", 0.3745, 0.1202, 0.3975], ["Ge", 0.3672, 0.6211, 0.3987], ["Ge", 0.8611, 0.1191, 0.3879], ["Ge", 0.8704, 0.6194, 0.3933], ["Si", 0.1308, 0.3709, 0.3951], ["Si", 0.1269, 0.8809, 0.3943], ["Si", 0.6233, 0.3776, 0.3937], ["Si", 0.622, 0.8755, 0.3925], ["Si", 0.2497, 0.0008, 0.3513], ["Si", 0.2476, 0.4987, 0.3519], ["Si", 0.74, 0.9948, 0.3478], ["Si", 0.7454, 0.4985, 0.3501], ["Ge", 0.0015, 0.2491, 0.351], ["Ge", 0.0032, 0.7498, 0.3518], ["Ge", 0.5003, 0.2475, 0.3519], ["Ge", 0.4963, 0.7449, 0.3522], ["Ge", 0.1264, 0.1236, 0.3071], ["Ge", 0.3736, 0.3764, 0.3071], ["Ge", 0.1264, 0.6236, 0.3071], ["Ge", 0.3736, 0.8764, 0.3071], ["Ge", 0.6264, 0.1236, 0.3071], ["Ge", 0.8736, 0.3764, 0.3071], ["Ge", 0.6264, 0.6236, 0.3071], ["Ge", 0.8736, 0.8764, 0.3071], ["Ge", 0.0014, 0.9986, 0.2622], ["Ge", 0.2486, 0.2514, 0.2622], ["Ge", 0.0014, 0.4986, 0.2622], ["Ge", 0.2486, 0.7514, 0.2622], ["Ge", 0.5014, 0.9986, 0.2622], ["Ge", 0.7486, 0.2514, 0.2622], ["Ge", 0.5014, 0.4986, 0.2622], ["Ge", 0.7486, 0.7514, 0.2622], ["Ge", 0.3736, 0.1236, 0.2184], ["Ge", 0.3736, 0.6236, 0.2184], ["Ge", 0.8736, 0.1236, 0.2184], ["Ge", 0.8736, 0.6236, 0.2184], ["Si", 0.1264, 0.3764, 0.2184], ["Si", 0.1264, 0.8764, 0.2184], ["Si", 0.6264, 0.3764, 0.2184], ["Si", 0.6264, 0.8764, 0.2184], ["Si", 0.2486, 0.9986, 0.1755], ["Si", 0.2486, 0.4986, 0.1755], ["Si", 0.7486, 0.9986, 0.1755], ["Si", 0.7486, 0.4986, 0.1755], ["Ge", 0.0014, 0.2514, 0.1755], ["Ge", 0.0014, 0.7514, 0.1755], ["Ge", 0.5014, 0.2514, 0.1755], ["Ge", 0.5014, 0.7514, 0.1755], ["Ge", 0.1264, 0.1236, 0.1316], ["Ge", 0.3736, 0.3764, 0.1316], ["Ge", 0.1264, 0.6236, 0.1316], ["Ge", 0.3736, 0.8764, 0.1316], ["Ge", 0.6264, 0.1236, 0.1316], ["Ge", 0.8736, 0.3764, 0.1316], ["Ge", 0.6264, 0.6236, 0.1316], ["Ge", 0.8736, 0.8764, 0.1316], ["Ge", 0.0031, 0.0013, 0.086], ["Ge", 0.2469, 0.254, 0.087], ["Ge", 0.9973, 0.5031, 0.0866], ["Ge", 0.255, 0.7451, 0.0881], ["Ge", 0.4928, 0.0032, 0.0866], ["Ge", 0.7572, 0.2466, 0.0859], ["Ge", 0.5035, 0.4985, 0.0855], ["Ge", 0.7453, 0.7569, 0.0835], ["Ge", 0.3643, 0.127, 0.0413], ["Ge", 0.366, 0.6133, 0.0409], ["Ge", 0.8556, 0.0956, 0.0395], ["Ge", 0.8728, 0.6287, 0.0395], ["Si", 0.119, 0.3735, 0.0443], ["Si", 0.1403, 0.877, 0.0469], ["Si", 0.6397, 0.3833, 0.0435], ["Si", 0.6143, 0.8863, 0.0408], ["Si", 0.267, 0.9777, 0.9994], ["Si", 0.2141, 0.5129, 0.0017], ["Si", 0.658, 0.001, 0.9814], ["Si", 0.7835, 0.4757, 0.9982], ["Ge", 0.9796, 0.2517, 0.004], ["Ge", 0.0336, 0.7406, 0.0033], ["Ge", 0.5228, 0.24, 0.0068], ["Ge", 0.5004, 0.7418, 0.0009], ["O", 0.4939, 0.7448, 0.9408], ["O", 0.7613, 0.5194, 0.9493], ["O", 0.5328, 0.6503, 0.6576], ["O", 0.0879, 0.0554, 0.8873], ["O", 0.3308, 0.9784, 0.6347], ["O", 0.2759, 0.8314, 0.5618], ["O", 0.9418, 0.1938, 0.8324], ["Ta", 0.1324, 0.7744, 0.5401], ["Ta", 0.9292, 0.5277, 0.7577], ["O", 0.4404, 0.1754, 0.6474], ["Ta", 0.3867, 0.4019, 0.9222], ["O", 0.1482, 0.2751, 0.8528], ["Al", 0.6066, 0.7153, 0.6126], ["O", 0.265, 0.0288, 0.7181], ["O", 0.1914, 0.7333, 0.4866], ["O", 0.9748, 0.4385, 0.5811], ["Al", 0.5692, 0.9716, 0.8349], ["O", 0.6936, 0.4794, 0.6818], ["O", 0.701, 0.9713, 0.8616], ["O", 0.2696, 0.7056, 0.6611], ["Ta", 0.3868, 0.6204, 0.7698], ["Al", 0.416, 0.763, 0.6584], ["Ta", 0.1908, 0.2015, 0.5461], ["Ta", 0.9235, 0.5207, 0.5339], ["O", 0.6938, 0.5518, 0.8748], ["O", 0.8403, 0.6599, 0.5422], ["O", 0.2445, 0.3306, 0.6999], ["O", 0.5524, 0.3523, 0.721], ["O", 0.0739, 0.1027, 0.7623], ["O", 0.1424, 0.7884, 0.8548], ["O", 0.1125, 0.5368, 0.7242], ["O", 0.7726, 0.4582, 0.5175], ["O", 0.5917, 0.8727, 0.7936], ["O", 0.0417, 0.137, 0.5515], ["Ta", 0.6905, 0.7683, 0.7653], ["O", 0.0234, 0.8016, 0.5943], ["Al", 0.13, 0.4709, 0.5808], ["O", 0.1694, 1.0, 0.9614], ["Ta", 0.7605, 0.0042, 0.6802], ["O", 0.7271, 0.764, 0.9134], ["O", 0.3131, 0.0774, 0.553], ["O", 0.8836, 0.3497, 0.4497], ["O", 0.9375, 0.875, 0.8813], ["Al", 0.1972, 0.4043, 0.7468], ["O", 0.3798, 0.868, 0.4594], ["Ta", 0.2966, 0.3274, 0.645], ["Ta", 0.0698, 0.2346, 0.8003], ["O", 0.7506, 0.0603, 0.6236], ["Ta", 0.6034, 0.152, 0.621], ["O", 0.5583, 0.655, 0.7636], ["O", 0.79, 0.9572, 0.9658], ["O", 0.3829, 0.9155, 0.9784], ["O", 0.2712, 0.9348, 0.8015], ["Ta", 0.8478, 0.498, 0.8661], ["O", 0.0367, 0.8973, 0.5232], ["Al", 0.9594, 0.0337, 0.5213], ["O", 0.7965, 0.1453, 0.7054], ["O", 0.8734, 0.3976, 0.7206], ["O", 0.8113, 0.7783, 0.8083], ["O", 0.2726, 0.7204, 0.7478], ["O", 0.2651, 0.4506, 0.9591], ["O", 0.9086, 0.3589, 0.8898], ["O", 0.1269, 0.6189, 0.9868], ["O", 0.6232, 0.638, 0.9901], ["Ta", 0.788, 0.9252, 0.9065], ["O", 0.2229, 0.2227, 0.6091], ["Ta", 0.9162, 0.7826, 0.6355], ["O", 0.8022, 0.0328, 0.5319], ["O", 0.481, 0.8125, 0.61], ["O", 0.6984, 0.2093, 0.4812], ["Ta", 0.3076, 0.3488, 0.8356], ["O", 0.0008, 0.6782, 0.6705], ["Ta", 0.6571, 0.1034, 0.5234], ["O", 0.2797, 0.8652, 0.9073], ["O", 0.4741, 0.1281, 0.7344], ["Ta", 0.386, 0.9525, 0.5821], ["Ta", 0.6738, 0.5984, 0.5171], ["Ta", 0.9803, 0.1946, 0.8958], ["O", 0.5503, 0.5263, 0.4859], ["O", 0.6761, 0.2688, 0.6532], ["O", 0.7531, 0.7564, 0.625], ["O", 0.3797, 0.6971, 0.8255], ["O", 0.0482, 0.3795, 0.772], ["O", 0.5862, 0.968, 0.9377], ["Ta", 0.7304, 0.3198, 0.7087], ["Ta", 0.1119, 0.9087, 0.9147], ["O", 0.9883, 0.0824, 0.4713], ["O", 0.0316, 0.2285, 0.9507], ["O", 0.8572, 0.0967, 0.9072], ["O", 0.5047, 0.5146, 0.9204], ["O", 0.6016, 0.6313, 0.5674], ["O", 0.0277, 0.809, 0.9519], ["Ta", 0.1525, 0.6901, 0.7008], ["O", 0.0337, 0.8907, 0.7943], ["O", 0.9092, 0.9252, 0.6647], ["O", 0.5514, 0.0144, 0.4888], ["O", 0.946, 0.628, 0.8686], ["O", 0.5423, 0.114, 0.8161], ["O", 0.7251, 0.8712, 0.7202], ["O", 0.4011, 0.5418, 0.7162], ["O", 0.0991, 0.61, 0.5552], ["O", 0.4513, 0.4081, 0.6379], ["Ta", 0.1542, 0.9582, 0.757], ["O", 0.242, 0.2741, 0.7821], ["O", 0.3833, 0.3647, 0.4592], ["O", 0.5435, 0.0203, 0.5749], ["O", 0.4386, 0.8684, 0.6975], ["O", 0.8559, 0.4722, 0.808], ["O", 0.1896, 0.3682, 0.5461], ["O", 0.1027, 0.8459, 0.7164], ["O", 0.5891, 0.024, 0.6702], ["Al", 0.4489, 0.8945, 0.9275], ["O", 0.6303, 0.2206, 0.5669], ["Ta", 0.5278, 0.4856, 0.6816], ["Ta", 0.3063, 0.8318, 0.8461], ["Ta", 0.5411, 0.2293, 0.7753], ["O", 0.8079, 0.6323, 0.7445], ["O", 0.3815, 0.2714, 0.881], ["O", 0.8764, 0.8703, 0.452], ["Ta", 0.9715, 0.7703, 0.8289], ["O", 0.2142, 0.4613, 0.6263], ["O", 0.8777, 0.3695, 0.9921], ["O", 0.703, 0.2634, 0.7664], ["O", 0.4543, 0.912, 0.8683], ["O", 0.2854, 0.4908, 0.7856], ["O", 0.011, 0.5235, 0.4835], ["O", 0.2199, 0.2002, 0.4872], ["O", 0.4596, 0.2975, 0.9599], ["O", 0.462, 0.3478, 0.8059], ["Ta", 0.4126, 0.0323, 0.6891], ["O", 0.6371, 0.1425, 0.9882], ["Ta", 0.6363, 0.6278, 0.9294], ["O", 0.0147, 0.6496, 0.7888], ["O", 0.6922, 0.7255, 0.4796], ["O", 0.3012, 0.478, 0.8715]]}, "definitions": "The barrier for holes is the channel's valence edge less the insulator's, and that for electrons is the insulator's conduction edge less the channel's. By our own rule, the glass's valence edge passes over one filled level for every 20 anions, which in oxides usually puts it 0.2 to 0.7 eV under the highest, and with nitrogen can put it further. Its conduction edge passes over up to as many empty levels that are spread over fewer than ten atoms.", "run_times": ["r²SCAN and HSE06 on the channel's crystal in our DFT code (8 atoms): 227 s on 16 vCPUs (AMD EPYC).", "melt, quench and vibrations of the glass with PET-MAD, 6 runs (99 atoms): 953 to 1,958 s each on 4 vCPUs (AMD EPYC, Intel Xeon).", "r²SCAN relaxation of the glass in our DFT code, 6 runs (99 atoms): 158 to 726 s each on 16 vCPUs (AMD EPYC, Intel Xeon).", "levels of the glass in our DFT code, once with HSE06 and twice with dielectric-dependent PBE0, 6 runs (99 atoms): 234 to 569 s each on 16 vCPUs (AMD EPYC, Intel Xeon).", "melt and quench of the insulator on the channel with PET-MAD, 10 runs (223 atoms): 582 to 955 s each on 16 vCPUs (Intel Xeon).", "r²SCAN relaxation of the stack in our DFT code, 10 runs (223 atoms): 179 to 916 s each on 16 vCPUs (AMD EPYC, Intel Xeon)."]}